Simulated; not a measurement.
{"formula": "Ba2AuBi3", "space_group": "Pmm2", "property": "electric field gradients and quadrupole couplings", "method": {"name": "r²SCAN+rVV10", "program": "dft", "known_error": "These runs use's own PAW data, which differ from the ground state's."}, "notes": ["Spin–orbit coupling is left out, which can move the gradients at and beside Au and Bi. In our tests it moved some heavy elements' by next to nothing, and Bi's in Bi₂Se₃ by over half."], "caution": "Some of these results are doubtful; see the notes after them.", "values": {"sites": {"Ba1": {"Vzz_1e21_V_per_m2": -2.61, "asymmetry": 0.64, "isotope": "137Ba", "quadrupole_coupling_size_MHz": 14.9, "highest_NQR_line_MHz": 7.95}, "Ba2": {"Vzz_1e21_V_per_m2": -1.94, "asymmetry": 0.28, "isotope": "137Ba", "quadrupole_coupling_size_MHz": 11.1, "highest_NQR_line_MHz": 5.61}, "Au": {"Vzz_1e21_V_per_m2": 25.3, "asymmetry": 0.7, "isotope": "197Au", "quadrupole_coupling_size_MHz": 335, "highest_NQR_line_MHz": 181}, "Bi1": {"Vzz_1e21_V_per_m2": -72.0, "asymmetry": 0.32, "Vzz_axis": "along a", "isotope": "209Bi", "quadrupole_coupling_size_MHz": 735, "highest_NQR_line_MHz": 121}, "Bi2": {"Vzz_1e21_V_per_m2": -48.4, "asymmetry": 0.14, "Vzz_axis": "along a", "isotope": "209Bi", "quadrupole_coupling_size_MHz": 494, "highest_NQR_line_MHz": 82.2}, "Bi3": {"Vzz_1e21_V_per_m2": -73.5, "asymmetry": 0.32, "Vzz_axis": "along a", "isotope": "209Bi", "quadrupole_coupling_size_MHz": 750, "highest_NQR_line_MHz": 124}}}, "structure": {"cell": {"a": 4.78, "b": 4.962, "c": 9.15}, "sites": [["Ba", "1a", 0, 0, 0], ["Ba", "1b", 0, 0.5, 0.4922], ["Au", "1c", 0.5, 0, 0.3209], ["Bi", "1c", 0.5, 0, 0.6269], ["Bi", "1d", 0.5, 0.5, 0.1826], ["Bi", "1d", 0.5, 0.5, 0.8361]], "relaxed_in": "r²SCAN+rVV10", "starting_structure": "a calculated one from the Alexandria database"}, "ground_state": {"method": "r²SCAN+rVV10", "program": "dft", "energy_above_hull_meV_per_atom": 98, "magnetic_order": "none"}, "notes_on_the_results": {"notes": ["The gradients are for atoms at rest. Vzz is the tensor's principal value of largest size. A coupling is the size of eQVzz/h, for the isotope's tabulated quadrupole moment Q (Stone, IAEA, INDC(NDS)-0833, 2021, and for Bi arXiv:2503.19488). A site's number counts its element's sites in the structure's order.", "By Löwdin's projections in the DFT code, Bi1's p orbital along the axis of Vzz holds 1.39 electrons, and the two across it 1.04 each on average; Bi2's p orbital along the axis of Vzz holds 1.38 electrons, and the two across it 1.15 each on average; Bi3's p orbital along the axis of Vzz holds 1.38 electrons, and the two across it 1.00 each on average. These counts move charge from anions to cations, so they compare only between sites with like neighbours, and to about 0.03 electron. In our tests such counts followed large changes of a gradient, but not always those of about 10%.", "The gradient at Au is less sure than the known error says. Those of linear gold(I) were 11 to 38% too small, and those of square-planar gold(III) up to 1.9 mm/s off, most of all where the measured one is near zero.", "At Ba1, Ba2 and Au, a coarser mesh of k-points may change the gradient by up to a quarter, or by 0.04 × 10²¹ V/m² where it is small."]}, "run_times": {"this_property": ["r²SCAN+rVV10 single point with electric field gradients (6 atoms, 1,872 k-points): 3.5 min on 4 vCPUs (Intel Xeon).", "r²SCAN+rVV10 single point with electric field gradients on a coarser k-mesh as a check (6 atoms, 810 k-points): 39 s on 4 vCPUs (Intel Xeon).", "r²SCAN+rVV10 single point (6 atoms, 392 k-points): 45 s on 4 vCPUs (AMD EPYC).", "Together these used 20 vCPU-minutes."]}}